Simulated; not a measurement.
{"material": "Rh₂P on InAlAs₂(001)", "family": "metallic compounds on III–V and II–VI semiconductors", "design": {"semiconductor": "InAlAs2", "face": "(001)", "contact": "Rh2P"}, "name": "Rh₂P on InAlAs₂(001)", "semiconductor": "InAlAs2", "semiconductor_face": "(001)", "contact": "Rh2P", "contact_structure": "relaxed from COD 1539071", "contact_space_group": "Fm-3m", "spin": "none, so any magnetic order is left out", "terminating_element": null, "segregated_element": null, "method": "Periodic cells of alternating semiconductor and contact, each with two interfaces and its own orientation of the contact, which takes the strain. The learned potential PET-MAD chose each cell's endings and arrangement. Our DFT code then relaxed all but the semiconductor's middle in r²SCAN (PAW, 480 eV). A barrier joins r²SCAN's Fermi level to the bulk's HSE06 band edges through the electrostatic potential in that middle, with spin–orbit coupling in the valence edge. It and the interface energy are means of the cell's two interfaces. The interface energy is against the bulk semiconductor and the strained contact, whose strain energy is the learned potential's, at the chemical potentials given, which are in the middle of any range that is left free, and against the pure element for any added atoms. That with no reservoir has each cell at the potentials that favour it least, of those that the two crystals allow with the difference between the two mixed elements held as given. A relaxation has settled once its forces are under 0.12 eV/Å and the next step promises under 0.03 eV, or once they are under 0.35 eV/Å and two steps have gained under 0.03 eV.", "check_against_measurements": {"summary": "This method failed its comparison with measurements on such contacts. Against 47 published barriers of cleanly laid contacts on III–V crystals, nearly all pure metals and two on an antimony-covered face, it was 0.30 eV off (root mean square), and 0.19 eV too low on average. The difference between two contacts on one crystal was 0.22 eV off, which is worse than the 0.17 eV of predicting none, though the difference between two semiconductors under one metal did beat that. These compounds, the ordered alloys and interface energies are unchecked. So these values are this method's, and aren't known to be a real contact's.", "properties": {}}, "notes": ["arsenic's chemical potential is against its layers as r²SCAN relaxed them, which lie much further apart than in grey arsenic", "every interface is clean and at 0 K; the search lets the outer 3 to 4 Å of each crystal mix, which for a reactive metal can take up most or all of the contact, as that may be only 11 Å thick", "the search is short and can miss the lowest arrangement, and the barriers have no image lowering or band bending", "the k-mesh is shifted to leave out the zone's centre, so states at a band's very edge aren't sampled; a negative barrier means that the Fermi level lies in the band, and its size is rough", "VASP supplied the band edges' small steps from the k-mesh to the true extrema, and the spin–orbit shift", "the two mixed elements' chemical potentials differ as the energies of formation of InAs and AlAs do, or as nearly as the contact allows", "InAlAs₂ is an ordered crystal, which stands for the alloy with equal parts"], "caution": "Some of these results are doubtful; see the notes after them.", "electron_barrier_eV": 0.75, "hole_barrier_eV": 0.61, "hse06_band_gap_eV": 1.36, "interface_energy_J_per_m2": 1.1, "interface_energy_with_no_reservoir_J_per_m2": 1.36, "values_are": "means over the cells", "cells_without_a_result": 0, "barrier_standard_error_eV": 0.1, "barrier_standard_error_is": "from the 0.14 eV by which such a contact's cells usually scatter", "chemical_potentials_against_the_elements_eV": {"In": -0.37, "Al": -0.85, "As": -0.37, "Rh": -0.63, "P": -1.27}, "cells": [{"contact_face": "(110)", "contact_strains_percent": [1.2, -4.5], "area_angstrom2": 103.6, "formula": "Al20As46In25P35Rh71", "electron_barrier_eV": 0.67, "hole_barrier_eV": 0.69, "interface_energy_J_per_m2": 1.26, "depth_of_the_deepest_atom_whose_bonding_differs_from_the_bulks_angstrom": 4.3, "k_mesh": [4, 2, 1], "largest_force_eV_per_angstrom": 0.111, "relaxation_settled": true, "thickest_mixed_layer_angstrom": 0.7, "contact_atoms": 106, "contact_atoms_over_3.6_angstrom_from_the_semiconductors": 77, "structure_from_the_learned_potential": {"lattice_angstrom": [[4.156, 8.311, 0.0], [-8.311, 8.311, 0.0], [-4.018, 2.046, 36.651]], "species": ["P", "P", "P", "P", "P", "Rh", "Rh", "Rh", "Rh", "Rh", "Rh", "Rh", "Rh", "Rh", "Rh", "P", "P", "P", "P", "P", "Rh", "Rh", "Rh", "Rh", "Rh", "Rh", "Rh", "Rh", "Rh", "Rh", "As", "As", "As", "In", "In", "As", "In", "In", "In", "In", "As", "As", "As", "As", "As", "As", "In", "Al", "Al", "Al", "Al", "Al", "Al", "As", "As", "As", "As", "As", "As", "In", "In", "In", "In", "In", "In", "As", "As", "As", "As", "As", "As", "Al", "Al", "Al", "Al", "Al", "Al", "As", "As", "As", "As", "As", "As", "In", "In", "In", "In", "In", "In", "As", "As", "As", "As", "As", "As", "Al", "Al", "Al", "Al", "Al", "Al", "As", "As", "As", "As", "As", "As", "In", "In", "In", "In", "In", "In", "As", "As", "As", "As", "Rh", "As", "Al", "As", "Al", "Rh", "Rh", "Rh", "Rh", "Rh", "Rh", "Rh", "P", "Rh", "Rh", "Rh", "P", "P", "P", "P", "Rh", "P", "Rh", "Rh", "Rh", "P", "Rh", "Rh", "P", "Rh", "P", "Rh", "P", "Rh", "Rh", "P", "P", "P", "P", "P", "Rh", "Rh", "Rh", "Rh", "Rh", "Rh", "Rh", "Rh", "Rh", "Rh", "P", "P", "P", "P", "P", "Rh", "Rh", "Rh", "Rh", "Rh", "Rh", "Rh", "Rh", "Rh", "Rh", "P", "P", "P", "P", "P", "Rh", "Rh", "Rh", "Rh", "Rh", "Rh", "Rh", "Rh", "Rh", "Rh"], "cartesian_positions_angstrom": [[1.361, 4.611, -15.082], [-1.974, 2.976, -15.045], [-4.477, 7.924, -15.033], [-1.157, 9.654, -15.038], [-3.625, 14.568, -14.984], [-2.181, 7.567, -15.125], [0.321, 2.536, -15.066], [1.135, 9.217, -15.079], [2.396, 6.695, -15.066], [-4.688, 12.495, -15.031], [-5.506, 5.843, -14.994], [-3.456, 10.019, -14.998], [-6.746, 8.338, -15.0], [-0.914, 5.043, -15.068], [-0.102, 11.709, -14.946], [1.802, 8.017, -13.308], [-1.565, 6.342, -13.336], [-7.393, 9.595, -13.225], [-4.089, 11.268, -13.165], [-0.762, 12.957, -13.086], [-3.842, 6.776, -12.986], [-1.317, 1.844, -12.932], [-3.087, 13.388, -12.907], [-6.423, 11.727, -12.911], [-1.84, 10.886, -12.78], [-4.313, 15.871, -12.821], [-0.597, 8.412, -12.988], [-5.124, 9.233, -12.725], [-2.538, 4.342, -12.814], [0.729, 5.948, -12.852], [-2.794, 8.592, -11.625], [-0.301, 3.837, -11.571], [-5.315, 13.642, -11.718], [0.579, 10.567, -11.401], [-6.114, 6.918, -11.159], [0.389, 7.473, -10.882], [2.99, 8.765, -10.542], [-6.055, 10.305, -10.399], [-2.551, 5.754, -10.439], [-2.22, 10.771, -10.084], [-3.656, 14.582, -8.521], [0.134, 1.891, -8.707], [-0.322, 6.142, -8.594], [-4.493, 6.283, -8.765], [0.07, 10.449, -8.727], [-4.236, 10.549, -8.507], [2.221, 5.906, -9.233], [-0.071, 12.524, -7.353], [-4.123, 8.325, -7.334], [-4.123, 12.583, -7.138], [0.138, -0.039, -7.166], [-0.097, 3.996, -7.303], [-0.008, 8.337, -7.313], [-2.044, 12.452, -5.862], [-6.118, 8.324, -5.852], [-6.303, 12.475, -5.93], [2.104, 8.311, -5.951], [-2.153, 4.145, -5.947], [-2.067, 8.319, -5.943], [-2.078, 10.389, -4.298], [-6.233, 6.233, -4.298], [-6.233, 10.389, -4.298], [2.078, 6.233, -4.298], [2.078, 10.389, -4.298], [-2.078, 6.233, -4.298], [0.0, 10.389, -2.695], [-4.156, 6.233, -2.695], [-4.156, 10.389, -2.695], [-4.156, 14.545, -2.695], [0.0, 2.078, -2.695], [0.0, 6.233, -2.695], [0.0, 12.467, -1.348], [-4.156, 8.311, -1.348], [-4.156, 12.467, -1.348], [0.0, 0.0, -1.348], [0.0, 4.156, -1.348], [0.0, 8.311, -1.348], [-2.078, 12.467, 0.0], [-6.233, 8.311, 0.0], [-6.233, 12.467, 0.0], [2.078, 8.311, 0.0], [-2.078, 4.156, 0.0], [-2.078, 8.311, 0.0], [-2.078, 10.389, 1.603], [-6.233, 6.233, 1.603], [-6.233, 10.389, 1.603], [2.078, 6.233, 1.603], [2.078, 10.389, 1.603], [-2.078, 6.233, 1.603], [0.0, 10.389, 3.206], [-4.156, 6.233, 3.206], [-4.156, 10.389, 3.206], [-4.156, 14.545, 3.206], [0.0, 2.078, 3.206], [0.0, 6.233, 3.206], [0.0, 12.467, 4.554], [-4.156, 8.311, 4.554], [-4.156, 12.467, 4.554], [0.0, 0.0, 4.554], [0.0, 4.156, 4.554], [0.0, 8.311, 4.554], [-2.089, 12.435, 5.874], [-6.227, 8.341, 5.976], [-6.238, 12.484, 5.856], [2.108, 8.297, 5.868], [-2.082, 4.098, 6.001], [-2.107, 8.442, 5.93], [-2.65, 14.511, 7.331], [2.648, 6.237, 7.425], [-1.867, 6.309, 7.414], [-6.35, 10.458, 7.541], [1.928, 10.26, 7.605], [-2.44, 10.536, 7.71], [0.498, 6.124, 8.885], [-0.279, 9.798, 9.045], [-0.193, 1.636, 9.342], [-4.665, 11.615, 9.457], [-4.036, 13.945, 9.543], [-3.33, 6.352, 9.65], [0.896, 3.85, 9.698], [-1.574, 13.558, 9.735], [-0.977, 7.719, 10.189], [1.149, 6.97, 11.405], [-0.796, 2.926, 11.456], [-7.862, 8.726, 11.424], [-3.212, 7.935, 11.496], [-0.013, 9.675, 11.512], [-5.79, 12.835, 11.497], [-2.027, 5.474, 11.548], [-4.767, 14.953, 11.535], [-4.496, 10.404, 11.542], [-1.214, 12.114, 11.615], [-2.434, 14.625, 11.653], [-5.55, 8.363, 11.669], [-3.061, 3.417, 11.721], [-2.263, 10.044, 11.779], [0.223, 4.964, 11.864], [2.902, 7.87, 13.473], [-0.187, 1.627, 13.456], [1.704, 10.422, 13.577], [-4.16, 13.739, 13.582], [-6.209, 9.556, 13.569], [0.661, 8.345, 13.516], [-4.927, 7.121, 13.606], [-1.622, 8.77, 13.624], [-2.663, 6.696, 13.578], [-3.686, 4.61, 13.635], [-5.166, 11.647, 13.549], [0.856, 3.72, 13.633], [-1.84, 13.344, 13.588], [-0.384, 6.26, 13.657], [-2.881, 11.251, 13.656], [-5.596, 8.33, 15.596], [0.243, 5.01, 15.653], [-2.246, 10.001, 15.63], [-4.758, 14.969, 15.58], [-3.071, 3.35, 15.621], [-0.794, 2.91, 15.601], [-3.284, 7.914, 15.613], [-5.791, 12.881, 15.603], [0.058, 9.574, 15.596], [-2.466, 14.55, 15.586], [-1.209, 12.094, 15.607], [-7.91, 8.742, 15.538], [-2.044, 5.442, 15.622], [-4.566, 10.413, 15.594], [1.292, 7.11, 15.586], [-5.166, 11.65, 17.59], [0.673, 8.338, 17.598], [-1.843, 13.319, 17.594], [-0.191, 1.677, 17.583], [-2.663, 6.676, 17.592], [-0.358, 6.252, 17.613], [-2.871, 11.23, 17.586], [2.948, 7.898, 17.602], [-3.7, 4.586, 17.606], [-6.227, 9.555, 17.579], [-4.972, 7.092, 17.597], [0.858, 3.766, 17.627], [-1.614, 8.763, 17.604], [-4.137, 13.741, 17.607], [1.691, 10.424, 17.612], [-4.754, 14.983, 19.609], [-3.085, 3.346, 19.581], [-5.587, 8.334, 19.544], [0.243, 5.003, 19.6], [-2.243, 9.999, 19.556], [0.054, 9.569, 19.624], [-2.472, 14.551, 19.622], [-0.801, 2.913, 19.629], [-3.285, 7.91, 19.584], [-5.776, 12.898, 19.644], [-4.54, 10.428, 19.572], [1.276, 7.097, 19.637], [-1.222, 12.087, 19.596], [-7.888, 8.751, 19.609], [-2.041, 5.433, 19.596]]}, "structure_relaxed_in_r2scan": {"lattice_angstrom": [[4.156, 8.311, 0.0], [-8.311, 8.311, 0.0], [-4.025, 2.043, 36.666]], "species": ["P", "P", "P", "P", "P", "Rh", "Rh", "Rh", "Rh", "Rh", "Rh", "Rh", "Rh", "Rh", "Rh", "P", "P", "P", "P", "P", "Rh", "Rh", "Rh", "Rh", "Rh", "Rh", "Rh", "Rh", "Rh", "Rh", "As", "As", "As", "In", "In", "As", "In", "In", "In", "In", "As", "As", "As", "As", "As", "As", "In", "Al", "Al", "Al", "Al", "Al", "Al", "As", "As", "As", "As", "As", "As", "In", "In", "In", "In", "In", "In", "As", "As", "As", "As", "As", "As", "Al", "Al", "Al", "Al", "Al", "Al", "As", "As", "As", "As", "As", "As", "In", "In", "In", "In", "In", "In", "As", "As", "As", "As", "As", "As", "Al", "Al", "Al", "Al", "Al", "Al", "As", "As", "As", "As", "As", "As", "In", "In", "In", "In", "In", "In", "As", "As", "As", "As", "Rh", "As", "Al", "As", "Al", "Rh", "Rh", "Rh", "Rh", "Rh", "Rh", "Rh", "P", "Rh", "Rh", "Rh", "P", "P", "P", "P", "Rh", "P", "Rh", "Rh", "Rh", "P", "Rh", "Rh", "P", "Rh", "P", "Rh", "P", "Rh", "Rh", "P", "P", "P", "P", "P", "Rh", "Rh", "Rh", "Rh", "Rh", "Rh", "Rh", "Rh", "Rh", "Rh", "P", "P", "P", "P", "P", "Rh", "Rh", "Rh", "Rh", "Rh", "Rh", "Rh", "Rh", "Rh", "Rh", "P", "P", "P", "P", "P", "Rh", "Rh", "Rh", "Rh", "Rh", "Rh", "Rh", "Rh", "Rh", "Rh"], "cartesian_positions_angstrom": [[1.359, 4.614, -15.115], [-1.956, 2.982, -15.069], [-4.466, 7.935, -15.054], [-1.154, 9.653, -15.065], [-3.629, 14.568, -15.021], [-2.179, 7.568, -15.144], [0.331, 2.539, -15.074], [1.135, 9.243, -15.105], [2.39, 6.688, -15.076], [-4.696, 12.501, -15.05], [-5.499, 5.862, -15.015], [-3.442, 10.016, -14.995], [-6.736, 8.324, -14.99], [-0.9, 5.04, -15.056], [-0.088, 11.706, -14.935], [1.786, 8.029, -13.37], [-1.556, 6.363, -13.365], [-7.389, 9.588, -13.252], [-4.083, 11.29, -13.209], [-0.769, 12.975, -13.133], [-3.839, 6.777, -12.977], [-1.317, 1.857, -12.913], [-3.097, 13.415, -12.93], [-6.411, 11.73, -12.883], [-1.846, 10.916, -12.739], [-4.352, 15.866, -12.827], [-0.598, 8.443, -13.006], [-5.081, 9.244, -12.727], [-2.516, 4.369, -12.783], [0.734, 5.99, -12.796], [-2.818, 8.615, -11.613], [-0.307, 3.841, -11.571], [-5.313, 13.666, -11.722], [0.567, 10.597, -11.409], [-6.154, 6.961, -11.187], [0.292, 7.538, -10.821], [2.961, 8.808, -10.545], [-6.057, 10.357, -10.423], [-2.567, 5.742, -10.427], [-2.194, 10.788, -10.047], [-3.674, 14.553, -8.499], [0.142, 1.877, -8.695], [-0.336, 6.1, -8.542], [-4.496, 6.268, -8.746], [0.08, 10.436, -8.683], [-4.248, 10.526, -8.51], [2.2, 6.016, -9.282], [-0.064, 12.517, -7.332], [-4.124, 8.303, -7.332], [-4.143, 12.558, -7.135], [0.131, -0.057, -7.166], [-0.088, 3.965, -7.288], [-0.02, 8.322, -7.298], [-2.056, 12.452, -5.855], [-6.123, 8.321, -5.848], [-6.307, 12.462, -5.914], [2.101, 8.305, -5.942], [-2.148, 4.142, -5.928], [-2.074, 8.318, -5.927], [-2.078, 10.389, -4.298], [-6.233, 6.233, -4.298], [-6.233, 10.389, -4.298], [2.078, 6.233, -4.298], [2.078, 10.389, -4.298], [-2.078, 6.233, -4.298], [0.0, 10.389, -2.695], [-4.156, 6.233, -2.695], [-4.156, 10.389, -2.695], [-4.156, 14.545, -2.695], [0.0, 2.078, -2.695], [0.0, 6.233, -2.695], [0.0, 12.467, -1.348], [-4.156, 8.311, -1.348], [-4.156, 12.467, -1.348], [0.0, 0.0, -1.348], [0.0, 4.156, -1.348], [0.0, 8.311, -1.348], [-2.078, 12.467, 0.0], [-6.233, 8.311, 0.0], [-6.233, 12.467, 0.0], [2.078, 8.311, 0.0], [-2.078, 4.156, 0.0], [-2.078, 8.311, 0.0], [-2.078, 10.389, 1.603], [-6.233, 6.233, 1.603], [-6.233, 10.389, 1.603], [2.078, 6.233, 1.603], [2.078, 10.389, 1.603], [-2.078, 6.233, 1.603], [0.0, 10.389, 3.206], [-4.156, 6.233, 3.206], [-4.156, 10.389, 3.206], [-4.156, 14.545, 3.206], [0.0, 2.078, 3.206], [0.0, 6.233, 3.206], [0.0, 12.467, 4.554], [-4.156, 8.311, 4.554], [-4.156, 12.467, 4.554], [0.0, 0.0, 4.554], [0.0, 4.156, 4.554], [0.0, 8.311, 4.554], [-2.082, 12.444, 5.878], [-6.225, 8.353, 5.97], [-6.238, 12.493, 5.839], [2.107, 8.303, 5.869], [-2.079, 4.1, 5.975], [-2.105, 8.451, 5.923], [-2.666, 14.528, 7.342], [2.645, 6.239, 7.44], [-1.851, 6.307, 7.398], [-6.378, 10.476, 7.53], [1.943, 10.276, 7.609], [-2.422, 10.54, 7.721], [0.491, 6.107, 8.856], [-0.273, 9.739, 9.035], [-0.199, 1.605, 9.357], [-4.67, 11.56, 9.433], [-4.014, 13.886, 9.546], [-3.302, 6.364, 9.611], [0.903, 3.845, 9.691], [-1.53, 13.578, 9.78], [-0.987, 7.688, 10.232], [1.155, 6.982, 11.408], [-0.773, 2.931, 11.434], [-7.871, 8.731, 11.448], [-3.215, 7.926, 11.493], [0.001, 9.682, 11.514], [-5.805, 12.836, 11.5], [-2.025, 5.49, 11.544], [-4.785, 14.946, 11.538], [-4.51, 10.383, 11.541], [-1.219, 12.111, 11.626], [-2.458, 14.626, 11.665], [-5.557, 8.348, 11.683], [-3.049, 3.422, 11.731], [-2.266, 10.026, 11.779], [0.213, 4.982, 11.89], [2.884, 7.877, 13.463], [-0.18, 1.62, 13.488], [1.725, 10.427, 13.569], [-4.173, 13.726, 13.587], [-6.21, 9.56, 13.569], [0.656, 8.363, 13.52], [-4.925, 7.112, 13.607], [-1.622, 8.766, 13.619], [-2.663, 6.688, 13.576], [-3.694, 4.61, 13.642], [-5.171, 11.643, 13.569], [0.858, 3.712, 13.628], [-1.85, 13.343, 13.608], [-0.383, 6.278, 13.656], [-2.888, 11.259, 13.642], [-5.598, 8.325, 15.589], [0.243, 5.01, 15.651], [-2.248, 10.002, 15.618], [-4.762, 14.962, 15.575], [-3.07, 3.354, 15.616], [-0.795, 2.922, 15.614], [-3.285, 7.918, 15.613], [-5.8, 12.883, 15.614], [0.06, 9.586, 15.587], [-2.473, 14.554, 15.584], [-1.209, 12.088, 15.613], [-7.916, 8.731, 15.538], [-2.04, 5.44, 15.619], [-4.566, 10.404, 15.59], [1.296, 7.107, 15.584], [-5.168, 11.645, 17.587], [0.671, 8.338, 17.599], [-1.845, 13.318, 17.595], [-0.194, 1.678, 17.588], [-2.664, 6.677, 17.585], [-0.358, 6.261, 17.61], [-2.874, 11.235, 17.581], [2.941, 7.906, 17.603], [-3.702, 4.592, 17.605], [-6.234, 9.557, 17.575], [-4.98, 7.082, 17.595], [0.861, 3.761, 17.642], [-1.61, 8.762, 17.598], [-4.134, 13.736, 17.614], [1.691, 10.418, 17.616], [-4.757, 14.988, 19.6], [-3.085, 3.344, 19.576], [-5.593, 8.333, 19.534], [0.244, 5.007, 19.594], [-2.248, 9.999, 19.544], [0.046, 9.579, 19.632], [-2.479, 14.559, 19.642], [-0.808, 2.926, 19.648], [-3.296, 7.915, 19.58], [-5.775, 12.91, 19.662], [-4.539, 10.425, 19.568], [1.276, 7.096, 19.642], [-1.218, 12.085, 19.594], [-7.893, 8.754, 19.608], [-2.044, 5.431, 19.592]]}}, {"contact_face": "(110)", "contact_strains_percent": [6.7, 0.6], "area_angstrom2": 69.1, "formula": "Al16As35In22P19Rh42", "electron_barrier_eV": 0.83, "hole_barrier_eV": 0.53, "interface_energy_J_per_m2": 0.95, "rough_electron_barriers_at_the_semiconductors_upper_and_lower_faces_from_the_field_in_its_middle_eV": [0.9, 0.76], "k_mesh": [4, 2, 1], "largest_force_eV_per_angstrom": 0.037, "relaxation_settled": true, "thickest_mixed_layer_angstrom": 0.4, "contact_atoms": 61, "contact_atoms_over_3.6_angstrom_from_the_semiconductors": 35, "structure_from_the_learned_potential": {"lattice_angstrom": [[4.156, 4.156, 0.0], [-8.311, 8.311, 0.0], [-0.954, -2.581, 39.748]], "species": ["Rh", "Rh", "P", "Rh", "P", "Rh", "Rh", "Rh", "P", "P", "As", "As", "Rh", "Rh", "Rh", "Rh", "Rh", "Rh", "In", "As", "In", "In", "In", "In", "As", "As", "As", "As", "Al", "Al", "Al", "Al", "As", "As", "As", "As", "In", "In", "In", "In", "As", "As", "As", "As", "Al", "Al", "Al", "Al", "As", "As", "As", "As", "In", "In", "In", "In", "As", "As", "As", "As", "Al", "Al", "Al", "Al", "As", "As", "As", "As", "In", "In", "In", "In", "As", "As", "As", "As", "Al", "Al", "Al", "Al", "As", "As", "As", "As", "In", "In", "In", "In", "In", "Rh", "Rh", "Rh", "Rh", "Rh", "Rh", "P", "P", "P", "P", "P", "P", "Rh", "Rh", "Rh", "Rh", "Rh", "Rh", "P", "P", "P", "Rh", "Rh", "Rh", "Rh", "Rh", "Rh", "P", "P", "P", "Rh", "Rh", "Rh", "Rh", "Rh", "Rh", "P", "P", "P", "Rh", "Rh", "Rh", "Rh", "Rh", "Rh"], "cartesian_positions_angstrom": [[-2.147, 3.583, -14.781], [-0.102, 5.612, -14.72], [0.262, 3.235, -14.693], [0.638, 0.883, -14.636], [-2.519, 6.009, -14.664], [-2.869, 8.401, -14.626], [2.616, 2.94, -14.617], [-4.913, 6.451, -14.605], [-5.288, 8.861, -14.577], [0.948, 6.7, -13.001], [-1.741, 9.437, -12.74], [3.69, 4.028, -12.714], [-3.414, 4.865, -12.754], [-0.874, 2.309, -12.709], [-4.207, 9.93, -12.672], [-1.38, 6.841, -12.632], [-6.339, 7.941, -12.481], [1.2, 4.424, -12.465], [-3.861, 7.466, -11.745], [-1.177, 4.434, -11.51], [1.855, 1.977, -10.882], [2.103, 5.727, -10.223], [-6.542, 6.768, -10.115], [-1.928, 6.408, -9.886], [0.104, 1.974, -8.731], [-4.46, 10.406, -8.688], [-4.267, 6.262, -8.618], [0.188, 6.264, -8.46], [0.031, 8.368, -7.189], [-4.19, 8.366, -7.276], [-0.017, -0.032, -7.276], [0.027, 4.065, -7.296], [-2.096, 8.318, -5.924], [-6.252, 8.302, -5.906], [2.077, 4.15, -5.906], [-2.03, 4.167, -5.905], [-2.078, 6.233, -4.298], [-6.233, 6.233, -4.298], [2.078, 2.078, -4.298], [2.078, 6.233, -4.298], [0.0, 6.233, -2.695], [-4.156, 6.233, -2.695], [-4.156, 10.389, -2.695], [0.0, 2.078, -2.695], [0.0, 8.311, -1.348], [-4.156, 8.311, -1.348], [0.0, 0.0, -1.348], [0.0, 4.156, -1.348], [-2.078, 8.311, 0.0], [-6.233, 8.311, 0.0], [2.078, 4.156, 0.0], [-2.078, 4.156, 0.0], [-2.078, 6.233, 1.603], [-6.233, 6.233, 1.603], [2.078, 2.078, 1.603], [2.078, 6.233, 1.603], [0.0, 6.233, 3.206], [-4.156, 6.233, 3.206], [-4.156, 10.389, 3.206], [0.0, 2.078, 3.206], [0.0, 8.311, 4.554], [-4.156, 8.311, 4.554], [0.0, 0.0, 4.554], [0.0, 4.156, 4.554], [-2.082, 8.344, 5.91], [-6.23, 8.268, 5.91], [2.083, 4.137, 5.896], [-2.084, 4.163, 5.896], [-2.081, 2.072, 7.479], [-2.119, 6.257, 7.484], [-6.2, 10.354, 7.482], [-2.081, 10.384, 7.589], [-0.027, 6.24, 9.047], [0.022, 2.052, 9.047], [-4.189, 10.355, 9.188], [-4.127, 6.25, 9.191], [-0.003, 4.146, 10.349], [4.13, 4.176, 10.458], [0.023, 8.27, 10.458], [-4.159, 8.303, 10.61], [2.012, 4.404, 11.76], [-2.017, 3.873, 11.761], [-1.985, 8.333, 11.896], [-6.334, 8.258, 11.9], [1.568, 2.261, 13.112], [-1.572, 6.018, 13.108], [2.081, 6.21, 13.905], [-0.788, 9.053, 14.26], [-7.523, 7.537, 14.271], [-0.319, 6.482, 15.431], [0.323, 1.804, 15.44], [-2.396, 4.543, 15.478], [2.399, 3.74, 15.484], [-3.177, 9.306, 15.635], [-5.132, 7.287, 15.633], [-0.001, 4.144, 15.704], [-2.758, 6.917, 15.725], [-5.552, 9.678, 15.73], [3.438, 4.852, 17.44], [0.712, 7.593, 17.44], [-2.077, 10.374, 17.46], [-1.068, 3.1, 17.484], [1.061, 5.188, 17.483], [-6.64, 8.65, 17.486], [-1.669, 7.935, 17.482], [-4.523, 10.762, 17.522], [-3.792, 5.83, 17.513], [-5.553, 9.683, 19.402], [-0.009, 4.146, 19.411], [-2.762, 6.908, 19.406], [-5.193, 7.257, 19.353], [0.334, 1.724, 19.384], [-2.424, 4.486, 19.401], [-0.342, 6.554, 19.388], [-3.11, 9.322, 19.347], [2.402, 3.8, 19.4], [3.469, 4.821, 21.27], [0.673, 7.617, 21.29], [-2.079, 10.375, 21.289], [-4.478, 10.698, 21.27], [1.027, 5.19, 21.307], [-1.74, 7.969, 21.287], [-3.83, 5.892, 21.304], [-6.567, 8.617, 21.281], [-1.062, 3.088, 21.289], [-0.017, 4.118, 23.131], [-2.784, 6.937, 23.206], [-5.531, 9.679, 23.193], [0.366, 1.701, 23.155], [-2.438, 4.496, 23.192], [-5.198, 7.275, 23.248], [-3.117, 9.344, 23.222], [2.444, 3.752, 23.15], [-0.392, 6.586, 23.2]]}, "structure_relaxed_in_r2scan": {"lattice_angstrom": [[4.156, 4.156, 0.0], [-8.311, 8.311, 0.0], [-0.996, -2.48, 39.723]], "species": ["Rh", "Rh", "P", "Rh", "P", "Rh", "Rh", "Rh", "P", "P", "As", "As", "Rh", "Rh", "Rh", "Rh", "Rh", "Rh", "In", "As", "In", "In", "In", "In", "As", "As", "As", "As", "Al", "Al", "Al", "Al", "As", "As", "As", "As", "In", "In", "In", "In", "As", "As", "As", "As", "Al", "Al", "Al", "Al", "As", "As", "As", "As", "In", "In", "In", "In", "As", "As", "As", "As", "Al", "Al", "Al", "Al", "As", "As", "As", "As", "In", "In", "In", "In", "As", "As", "As", "As", "Al", "Al", "Al", "Al", "As", "As", "As", "As", "In", "In", "In", "In", "In", "Rh", "Rh", "Rh", "Rh", "Rh", "Rh", "P", "P", "P", "P", "P", "P", "Rh", "Rh", "Rh", "Rh", "Rh", "Rh", "P", "P", "P", "Rh", "Rh", "Rh", "Rh", "Rh", "Rh", "P", "P", "P", "Rh", "Rh", "Rh", "Rh", "Rh", "Rh", "P", "P", "P", "Rh", "Rh", "Rh", "Rh", "Rh", "Rh"], "cartesian_positions_angstrom": [[-2.088, 3.5, -14.788], [-0.031, 5.484, -14.704], [0.284, 3.094, -14.767], [0.608, 0.743, -14.711], [-2.476, 5.932, -14.689], [-2.854, 8.298, -14.595], [2.604, 2.751, -14.49], [-4.916, 6.402, -14.506], [-5.297, 8.752, -14.69], [1.062, 6.626, -13.062], [-1.54, 9.134, -12.762], [3.714, 4.004, -12.742], [-3.277, 4.812, -12.701], [-0.713, 2.251, -12.714], [-3.695, 10.111, -12.589], [-1.263, 6.72, -12.58], [-6.248, 8.436, -12.479], [1.267, 4.433, -12.329], [-3.88, 7.492, -11.914], [-1.136, 4.296, -11.418], [1.926, 2.157, -10.672], [2.15, 5.744, -10.15], [-6.523, 6.788, -10.294], [-2.049, 6.326, -9.928], [0.088, 2.024, -8.62], [-4.384, 10.457, -8.69], [-4.346, 6.252, -8.637], [0.115, 6.284, -8.502], [-0.033, 8.373, -7.202], [-4.212, 8.365, -7.306], [-0.024, -0.011, -7.24], [-0.025, 4.12, -7.259], [-2.138, 8.317, -5.92], [-6.252, 8.309, -5.9], [2.052, 4.156, -5.895], [-2.091, 4.17, -5.902], [-2.078, 6.233, -4.298], [-6.233, 6.233, -4.298], [2.078, 2.078, -4.298], [2.078, 6.233, -4.298], [0.0, 6.233, -2.695], [-4.156, 6.233, -2.695], [-4.156, 10.389, -2.695], [0.0, 2.078, -2.695], [0.0, 8.311, -1.348], [-4.156, 8.311, -1.348], [0.0, 0.0, -1.348], [0.0, 4.156, -1.348], [-2.078, 8.311, 0.0], [-6.233, 8.311, 0.0], [2.078, 4.156, 0.0], [-2.078, 4.156, 0.0], [-2.078, 6.233, 1.603], [-6.233, 6.233, 1.603], [2.078, 2.078, 1.603], [2.078, 6.233, 1.603], [0.0, 6.233, 3.206], [-4.156, 6.233, 3.206], [-4.156, 10.389, 3.206], [0.0, 2.078, 3.206], [0.0, 8.311, 4.554], [-4.156, 8.311, 4.554], [0.0, 0.0, 4.554], [0.0, 4.156, 4.554], [-2.08, 8.348, 5.908], [-6.23, 8.273, 5.909], [2.084, 4.141, 5.891], [-2.083, 4.169, 5.892], [-2.077, 2.077, 7.47], [-2.11, 6.26, 7.482], [-6.197, 10.362, 7.482], [-2.075, 10.388, 7.587], [-0.016, 6.25, 9.036], [0.019, 2.062, 9.034], [-4.183, 10.354, 9.174], [-4.123, 6.264, 9.175], [0.002, 4.155, 10.335], [4.134, 4.176, 10.439], [0.031, 8.289, 10.447], [-4.153, 8.309, 10.612], [2.021, 4.4, 11.738], [-2.01, 3.905, 11.75], [-1.971, 8.362, 11.892], [-6.335, 8.26, 11.89], [1.577, 2.262, 13.113], [-1.551, 6.05, 13.112], [2.092, 6.218, 13.849], [-0.832, 9.008, 14.331], [-7.496, 7.58, 14.307], [-0.205, 6.47, 15.408], [0.258, 1.824, 15.416], [-2.384, 4.642, 15.44], [2.4, 3.673, 15.471], [-3.21, 9.314, 15.687], [-5.142, 7.282, 15.688], [0.002, 4.144, 15.744], [-2.808, 6.92, 15.779], [-5.556, 9.676, 15.801], [3.414, 4.858, 17.5], [0.714, 7.563, 17.497], [-2.082, 10.36, 17.486], [-1.101, 3.109, 17.485], [1.078, 5.169, 17.496], [-6.689, 8.666, 17.493], [-1.651, 7.901, 17.464], [-4.563, 10.784, 17.572], [-3.781, 5.781, 17.538], [-5.578, 9.676, 19.403], [-0.027, 4.14, 19.446], [-2.761, 6.881, 19.402], [-5.2, 7.258, 19.325], [0.308, 1.739, 19.393], [-2.42, 4.463, 19.447], [-0.351, 6.53, 19.382], [-3.105, 9.296, 19.319], [2.362, 3.818, 19.456], [3.467, 4.825, 21.269], [0.662, 7.611, 21.299], [-2.081, 10.36, 21.241], [-4.473, 10.672, 21.236], [0.976, 5.225, 21.336], [-1.73, 7.962, 21.249], [-3.854, 5.898, 21.293], [-6.584, 8.592, 21.245], [-1.059, 3.058, 21.325], [-0.026, 4.104, 23.12], [-2.799, 6.932, 23.166], [-5.531, 9.663, 23.123], [0.413, 1.659, 23.163], [-2.436, 4.51, 23.186], [-5.207, 7.3, 23.24], [-3.101, 9.307, 23.176], [2.42, 3.752, 23.083], [-0.432, 6.632, 23.225]]}}], "notes_on_the_results": {"notes": ["the search could add or remove atoms at the chemical potentials given, as if from a reservoir, and the interface energy includes what that gained; had the two crystals been their only source, with pure elements left over or the alloy's proportions shifted, the same cells would give 1.36 J/m², or less if those elements reacted in turn", "along (001) this ordered alloy is a stack of pure planes, and the search tried only three of each face's four endings, so which parent compound's layer meets the contact, and a surplus of up to a plane, may come from that limit or from only a slight preference"]}, "run_times": ["structure search with the learned potential PET-MAD, 6 runs (119 to 197 atoms): 427 to 1,026 s each on 16 vCPUs (AMD EPYC, Intel Xeon).", "r²SCAN relaxation in our DFT code, 2 runs (134 to 197 atoms): 258 to 331 s each on 16 vCPUs (AMD EPYC).", "r²SCAN single point in our DFT code (197 atoms): 247 s on 60 vCPUs (AMD EPYC).", "r²SCAN single point in our DFT code (134 atoms): 139 s on 16 vCPUs (AMD EPYC)."]}